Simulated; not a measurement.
{"fragment": "NH2", "formula": "H2N", "covered_by": "F*, 14 in the cell, or 12.8 a nm²", "face": "Ir(211)", "about": "Part of a network of reactions for the thermal atomic layer deposition of Ir on itself. The slab was cut from the crystal at rev-vdW-DF2's lattice (a = 3.859 Å), and is 8.5 Å thick, with its lowest 50% of atoms held. It has (111) terraces three atoms wide, between (100) steps. In rev-vdW-DF2's tests of this slab with Cl, CO and an adatom, a finer k-mesh than the energies' moved an energy of adsorption by up to 0.008 eV (0.4%), a wider cell (where the site was the same) by 0.009 eV (0.5%), and more held layers by 0.02 eV (1.2%), where the percentages are of those energies' mean size.", "method": "Plane-wave PAW DFT in our DFT code. rev-vdW-DF2 made the structures and vibrations, from starts that learned potentials proposed, and r²SCAN+rVV10, optB88-vdW and RPBE are single points on those structures. optB88-vdW is close kin to rev-vdW-DF2, so their agreement shows little. RPBE has no dispersion, so it binds large fragments too weakly, to the slab and to each other. A star marks what is adsorbed. Energies are electronic, with no zero-point energy unless they say so. PET-MAD ran with D3 dispersion. The slab is Ir72, with its lowest 36 atoms held, in a cell of 1.09 nm² by 25 Å, with a dipole correction. Its k-mesh is 2×2 shifted for structures and 3×3 shifted for energies, which are extrapolated from a Gaussian smearing of 0.2 eV. Each energy had a search for lower electronic states. rev-vdW-DF2's also tested for a magnet, and the other methods have spin only where it found one. In a bond or a structure the slab's atoms are marked (s) and the layer's (l), and z is from the slab's highest atom under the layer alone. Atoms count as bonded within 1.22 times the sum of their covalent radii plus 0.1 Å, and hollows of different stacking aren't told apart. Wavenumbers are with the slab held still, so by the reduced mass the stretch of a bond to one of its atoms is too low, by up to about half where that atom is much the lighter. The layer is held still too, so the stretch of a heavy atom's bond to one of its light atoms can be several times too low. The layer's copies are spectators, and whatever the equation names is added to them. Every structure has that same count, which stay whole on the slab but are arranged anew, and its energy is taken against the layer alone, as its own search arranged it, which needn't be the lowest way. What is added can squeeze the spectators into the rest of a small cell, which can cost more than on a wide face at this coverage. Only a metal atom that is added, bare or in a complex, may bond to spectators, and not if one of its ligands is their like. Any other bond to one counts as another species, and so as another step. Whether such a layer would form, or last at a process's temperature, isn't tested here.", "the_layer_alone_in_rev-vdW-DF2": {"copies_by_their_bonds": {"F to 2 Ir": 8, "F to 1 Ir": 6}}, "known_errors": ["Against 9 binding energies of H, O and small molecules on Ru, Rh and Ir, derived from measurements, the mean absolute error was 0.33 eV (29% of the mean size) in rev-vdW-DF2, 0.49 (43%) in r²SCAN+rVV10, 0.33 (29%) in optB88-vdW and 0.29 (25%) in RPBE. In rev-vdW-DF2, all of them were too strong. RPBE's error is mostly that of NH₃ and two alkanes, which it binds too weakly or not at all. In rev-vdW-DF2, 7 differences between them of over 0.2 eV (0.61 on average) were 25% off, and 100% had the right sign. So rev-vdW-DF2 missed our pass mark (0.2 eV and 25%, with differences under 50% off and 85% right in sign). Trends between faces are barely tested. No measured case had a halogen, a precursor or a large ligand, or was on Mo or a compound.", "That check is of clean faces. Among spectators only two values were checked, water's binding among O on Ru and CO's barrier to burning among O on Rh (with 0.44 of a layer, against the measured 0.5), and the mean absolute error was 0.18 eV (20% of the mean size) in rev-vdW-DF2, 0.33 (37%) in r²SCAN+rVV10, 0.18 (21%) in optB88-vdW and 0.27 (30%) in RPBE. These are too few for a pass.", "A lower arrangement may exist. A fragment that is no step's reactant has seldom had such a start.", "Of 161 random states and tops on covered faces, a search twice as long from another seed found one lower by over 0.1 eV for 29 (18%), by 1.12 eV at most, and only a higher one for 25. It found one for 1 of the 2 that had none.", "In 14 random cases with no spin in the narrower cells, VASP's r²SCAN+rVV10 gave the saddles' heights over their two ends within 0.008 eV of this program's on average (1.0% of their mean size), and 0.04 eV at worst."], "search": "The learned potential PET-MAD relaxed 68 starts, and then 32 changes to the lowest. Some were set aside, as it bonded to a spectator (12 starts); a spectator rose out of contact with the slab (1 start). Another learned potential relaxed the lowest again. DFT relaxed 4 of the proposed structures.", "reaction": "NH3(g) → NH2* + 0.5 H2(g)", "its_energy_eV": {"covered": {"rev-vdW-DF2": -0.86, "r²SCAN+rVV10": -1.07, "optB88-vdW": -0.85, "RPBE": -0.03, "range": "1.04 eV, 148% of their mean size (0.22 eV without RPBE)", "signs": "too near zero to tell"}, "clean": {"rev-vdW-DF2": -1.3, "r²SCAN+rVV10": -1.43, "optB88-vdW": -1.29, "RPBE": -0.83}}, "rise_from_the_clean_face_eV": {"rev-vdW-DF2": 0.44, "r²SCAN+rVV10": 0.36, "optB88-vdW": 0.44, "RPBE": 0.8, "range": "0.44 eV, 86% of their mean size (0.08 eV without RPBE)", "signs": "agree"}, "in_rev-vdW-DF2": {"bonded": "N to 2 Ir", "bonded_on_the_clean_face": "N to 2 Ir", "bonds_to_the_slab_Å": {"N1–Ir(s)": [2.02, 2.03]}, "own_bonds_Å": {"N1–H2": 1.05, "N1–H3": 1.03}, "bader_charge_e": -0.03, "bader_charges_e": {"N1": -0.96, "H2": 0.51, "H3": 0.43}, "work_function_eV": {"the_layer_alone": 7.7, "with_it": 7.21}, "wavenumbers_cm-1": "222 440 581 832 862 996 1521 2918 3335", "to_the_nearest_spectators_Å": ["H2–F(l) 1.65", "N1–F(l) 2.82", "N1–F(l) 2.85"], "structure_Å": "N1 0.00 0.00 1.21; H2 0.66 0.82 1.22; H3 -0.24 -0.30 2.17; Ir(s) 0.54 -1.51 -0.02; Ir(s) -1.60 0.16 -0.02; F(l) 1.72 2.06 1.01; F(l) -2.69 0.75 1.61; F(l) 1.53 -2.37 1.59"}, "run_times": ["a search for a fragment's layers with the learned potential PET-MAD (98 atoms): 3,313 s on 16 vCPUs (AMD EPYC).", "anneals by molecular dynamics, and relaxations with a learned potential, and not DFT (86 atoms): 99 s on one shared H100.", "relaxations with a learned potential, and not DFT, 2 runs (86 to 89 atoms): 2 s each on one shared H100.", "rev-vdW-DF2 relaxation of a slab in our DFT code, 9 runs (86 to 89 atoms): 63 to 363 s each on 16 vCPUs (AMD EPYC, Intel Xeon).", "rev-vdW-DF2 single point on a slab in our DFT code, with a search for lower electronic states, 3 runs (86 to 89 atoms): 36 to 1,437 s each on 16 vCPUs (AMD EPYC, Intel Xeon).", "a search for a fragment's poses with the learned potential PET-MAD (75 atoms): 74 s on 16 vCPUs (AMD EPYC).", "a search for a fragment's poses among spectators with the learned potential PET-MAD (89 atoms): 487 s on 16 vCPUs (Intel Xeon).", "r²SCAN+rVV10 single point on a slab in our DFT code, with a search for lower electronic states, 2 runs (86 to 89 atoms): 187 to 785 s each on 16 vCPUs (AMD EPYC, Intel Xeon).", "optB88-vdW single point on a slab in our DFT code, with a search for lower electronic states, 2 runs (86 to 89 atoms): 60 to 86 s each on 16 vCPUs (AMD EPYC, Intel Xeon).", "RPBE single point on a slab in our DFT code, with a search for lower electronic states, 2 runs (86 to 89 atoms): 53 to 162 s each on 16 vCPUs (AMD EPYC, Intel Xeon).", "rev-vdW-DF2 force constants of an adsorbate by finite differences in our DFT code (89 atoms): 340 s on 16 vCPUs (AMD EPYC)."]}